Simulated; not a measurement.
{"formula": "Sc4NiTe", "space_group": "Pnma", "property": "magnetic ground state among collinear orders", "method": {"name": "r²SCAN", "program": "dft", "known_error": "On metals of V to Ni other than oxides and halides in our tests, it told rightly whether a magnet has a net moment or is an antiferromagnet in 82 of 96, made strong magnets' net moments 14% too large on average, and gave moments to 13 of 22 that have no magnetic order. Its competing phases and elements may have used any of our builds. Put on one zero, their energies agreed within 0.13 meV per atom in nine of ten, but about one magnetic run in fifty ended in another state."}, "notes": ["The values leave out spin–orbit coupling."], "values": {"magnetic_order": "none", "kind_of_order_is_decided_in_this_method": true, "net_moment_μB_per_formula_unit": 0.0}, "structure": {"cell": {"a": 7.615, "b": 3.712, "c": 17.889}, "sites": [["Sc", "4c", 0.0093, 0.25, 0.0666], ["Sc", "4c", 0.3588, 0.25, 0.9513], ["Sc", "4c", 0.3547, 0.25, 0.1471], ["Sc", "4c", 0.4572, 0.25, 0.7115], ["Ni", "4c", 0.2388, 0.25, 0.5521], ["Te", "4c", 0.2381, 0.25, 0.3123]], "relaxed_in": "r²SCAN", "starting_structure": "a calculated one from the Alexandria database"}, "ground_state": {"method": "r²SCAN", "program": "dft", "energy_above_hull_meV_per_atom": 13}, "notes_on_the_results": {"notes": ["No lower state came from starting with parallel or opposed spins. The relaxation ended with a net 0.58 μB in its cell of 24 atoms, which counts as only a trace, so the final run had no spin."]}}